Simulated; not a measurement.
{"formula": "Sr2PuO4", "space_group": "Pbam", "property": "relaxed structure and formation energy", "method": {"name": "r²SCAN+U (U = 1 eV on Pu)", "program": "dft", "known_error": "On 18 oxides and halides of Np and Pu in our tests, each left out of the fit of its elements' energies, it missed measured formation enthalpies by 0.04 eV per atom on average, but, partly against estimated enthalpies, it put some halides 0.05 to 0.27 too low."}, "notes": ["A learned potential took the relaxation's first steps, and DFT finished it. No distortion of lower symmetry was looked for, except any that an order of spins or orbitals brings, so the crystal may be unstable against one.", "The values with spin–orbit coupling rest on a further run, with no atom moved and the spins started along c. All the others leave it out.", "The hull is built from a list of measured and predicted phases of these elements, in the same method. Most of those were relaxed by a learned potential and then loosely by DFT, which in a few left the potential's cell as it was.", "The energies of the metals with a U, and of O₂, F₂ and Cl₂, each have a shift that is fitted to measured formation enthalpies.", "The density takes Pu's mass number as 244.", "A label such as O1 counts that element's sites, in the structure's order.", "The formation energy is relative to fcc Sr (ferromagnetic in r²SCAN, unlike the real metal; the moments lower that metal by about 8 meV per Sr atom), Pu's fitted energy and O₂'s fitted energy.", "Our list of phases has no other structure of this formula, so none was compared.", "The moments on plutonium are the spins alone, without the orbital moment, which opposes the spin and is usually as large or larger. The real moments on plutonium, and their order, may be quite different, or they may vanish.", "Plutonium has no stable isotope, so this crystal is radioactive.", "Its gap is called direct or indirect in the zone of the magnetic cell, which is twice as large as the crystal's primitive cell and folds its bands.", "The formation energy isn't corrected for spin–orbit coupling.", "In our tests on NpO₂ and PuO₂, the gap in r²SCAN+U was 0.9 to 1.4 eV too narrow (against the measured gaps in McCleskey et al., J. Appl. Phys. 113, 013515, 2013).", "r²SCAN+U can choose the wrong magnetic order, or give one to a crystal that really has none."], "caution": "Some of these results are doubtful; see the notes after them.", "values": {"formation_energy_eV_per_atom": -3.325, "energy_above_hull_meV_per_atom": 0, "band_gap_eV": 2.05, "gap_is_direct": false, "least_direct_gap_eV": 2.09, "density_g_per_cm3": 7.08, "volume_Å3_per_atom": 16.19, "magnetic_order": "antiferromagnetic", "kind_of_order_is_decided_in_this_method": true, "net_moment_μB_per_formula_unit": 0.0, "band_gap_with_spin_orbit_eV": 1.99, "dimensions_of_bonding": 3, "is_polar": false, "nearest_neighbours_Å": {"Pu–O": 2.17, "Sr–O": 2.49}, "neighbours": {"Sr": "7 O (6 at 2.49 to 2.65 and 1 at 3.01 Å)", "Pu": "6 O (2 at 2.17 and 4 at 2.31 Å) [PuO₆ octahedron, angles 78 to 102°]", "O1": "2 Pu at 2.31 Å and 3 Sr (1 at 2.49, 1 at 2.65 and 1 at 3.01 Å)", "O2": "1 Pu at 2.17 Å and 4 Sr (2 at 2.55 and 2 at 2.56 Å)"}, "shortest_distances_of_other_pairs_Å": {"Sr–Sr": 3.39, "Pu–Pu": 3.59, "Sr–Pu": 3.71}, "lowest_mixture_of_other_formulas": [{"formula": "SrO", "space_group": "Fm-3m", "share_of_atoms": 0.571, "formation_energy_eV_per_atom": -3.05, "structure_is_from": "the Materials Project"}, {"formula": "PuO2", "space_group": "Fm-3m", "share_of_atoms": 0.429, "formation_energy_eV_per_atom": -3.613, "structure_is_from": "the Materials Project"}], "energy_above_that_mixture_meV_per_atom": -34}, "structure": {"cell": {"a": 6.112, "b": 10.326, "c": 3.59}, "sites": [["Sr", "4g", 0.0635, 0.3205, 0], ["Pu", "2b", 0, 0, 0.5], ["O", "4g", 0.2247, 0.0449, 0], ["O", "4h", 0.1422, 0.807, 0.5]], "relaxed_in": "r²SCAN+U (U = 1 eV on Pu)", "before_relaxation": {"source": "a calculated one from the Open Quantum Materials Database", "space_group": "Pbam", "cell": {"a": 6.122, "b": 10.333, "c": 3.58}, "sites": [["Sr", "4g", 0.0636, 0.3209, 0], ["Pu", "2b", 0, 0, 0.5], ["O", "4g", 0.2283, 0.045, 0], ["O", "4h", 0.1419, 0.806, 0.5]]}}, "notes_on_the_results": {"notes": ["Through its 7 O, Sr shares faces with 2 Sr, edges with 3 Sr and 4 Pu, and corners with 6 Sr and 2 Pu. Through its 6 O, Pu shares edges with 8 Sr and 2 Pu, and corners with 4 Sr.", "The relaxed crystal is itself among the listed phases, one built by analogy with a form of Sr₂CeO₄.", "Occupations of the f shells' natural orbitals, out of 1 for each spin, with U = 1 eV on Pu: Pu, majority 0.99 × 4, 0.20, 0.15, 0.13 and minority 0.14, 0.11, 0.10, 0.05, 0.04, 0.03, 0.00. These 5f orbitals are found without spin–orbit coupling, which would mix them, so the real states are combinations of them.", "The electrons with a U may settle in several states, and this is the lowest that a search found in this cell."]}, "run_times": {"relaxation_and_ground_state": ["The learned potential PET-OMat, first guess at the structure, which DFT may not use (14 atoms): 10 s on 4 vCPUs (Intel Xeon).", "r²SCAN+U single point, 13 runs (spin-polarised): from 37 s (14 atoms, 48 k-points, light settings) to 1.9 min (28 atoms, 24 k-points, light settings) on 4 vCPUs (Intel Xeon), summing to 13 min.", "r²SCAN+U single point, 4 runs (spin-polarised): from 50 s (14 atoms, 180 k-points) to 85 s (28 atoms, 96 k-points) on 16 vCPUs (Intel Xeon), summing to 4.0 min.", "r²SCAN+U search for the lowest filling of the orbitals, 2 runs (spin-polarised, light settings): 36 s (28 atoms, 8 k-points) and 96 s (14 atoms, 18 k-points) on 4 vCPUs (Intel Xeon).", "r²SCAN+U relaxation, 3 runs (spin-polarised): from 2.1 min (14 atoms, 48 k-points, 7 steps) to 6.3 min (28 atoms, 96 k-points, 4 steps) on 16 vCPUs (Intel Xeon), summing to 13 min.", "r²SCAN+U single point with band energies, 4 runs (28 atoms, spin-polarised): from 57 s (18 k-points, bands at 11 k-points) to 3.1 min (96 k-points, bands at 44 k-points) on 16 vCPUs (Intel Xeon), summing to 6.7 min.", "r²SCAN+U+SOC single point with band energies (28 atoms, 18 k-points, bands at 11 k-points): 6.1 min on 16 vCPUs (Intel Xeon).", "Together these used 9.0 vCPU-hours."]}}